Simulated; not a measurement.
{"formula": "NaLiPbSe2", "space_group": "C2/m", "property": "spin–orbit splittings at the band edges", "method": {"name": "r²SCAN with spin–orbit coupling", "program": "dft", "known_error": "In our tests on 11 semiconductors with no atom heavier than tellurium, r²SCAN's split-off energies were typically 5% under the measured ones (in Carrier and Wei, arXiv:cond-mat/0403409), while its gaps are usually too narrow, and its spin splittings have had only one test against measurement (Sakano et al., arXiv:1205.3005)."}, "notes": ["The bands, and so the gap, were made self-consistent with spin–orbit coupling, with no atom moved.", "The crystal has an inversion, which with time reversal keeps every level twofold, so no band's spins are split.", "Coordinates of k are in the reciprocal axes of the conventional cell.", "The remaining notes are on the crystal's structure and ground state.", "Without spin–orbit coupling, the gap in r²SCAN+rVV10 of a compound of Pb, Bi or Po can be far wider than the real one, as it is in PbTe and Bi₂Te₃.", "With spin–orbit coupling a gap in r²SCAN+rVV10 is usually too narrow, so it needn't be nearer the real one than the gap without."], "values": {"r²SCAN_gap_without_the_coupling_eV": 1.87, "r²SCAN_gap_with_the_coupling_eV": 1.66, "valence_top_at": "near k = (1, 0.14, 0)", "conduction_bottom_at": "zone-boundary point k = (1, 0, 0)", "valence_spin_splitting_meV": 0, "valence_spin_splitting_coefficient_α_eV_Å": 0, "conduction_spin_splitting_meV": 0, "conduction_spin_splitting_coefficient_α_eV_Å": 0}, "structure": {"cell": {"a": 15.11, "b": 4.216, "c": 8.007, "beta": 98.96}, "sites": [["Na", "4i", 0.2164, 0, 0.3037], ["Li", "4i", 0.1889, 0, 0.917], ["Pb", "4i", 0.4715, 0, 0.273], ["Se", "4i", 0.135, 0, 0.603], ["Se", "4i", 0.3612, 0, 0.9516]], "relaxed_in": "r²SCAN+rVV10", "starting_structure": "a calculated one from the Alexandria database"}, "ground_state": {"method": "r²SCAN+rVV10", "program": "dft", "energy_above_hull_meV_per_atom": 74, "magnetic_order": "none"}, "notes_on_the_results": {"notes": ["Without the coupling, neither edge is a threefold level that lies clear of the other bands, so no split-off energy is given."]}, "run_times": {"this_property": ["r²SCAN single point, 2 runs (10 atoms): 13 s (36 k-points) and 28 s (160 k-points) on 4 vCPUs (Intel Xeon).", "r²SCAN single point with band energies (10 atoms, 36 k-points, bands at 85 k-points): 11 s on 16 vCPUs (Intel Xeon).", "r²SCAN single point with band energies, 2 runs (10 atoms, 36 k-points): 14 s (bands at 26 k-points) and 16 s (bands at 39 k-points) on 4 vCPUs (Intel Xeon).", "r²SCAN+SOC single point with band energies (10 atoms, 36 k-points, with a search for the band edges over many further k-points): 16 s on 16 vCPUs (Intel Xeon).", "Together these used 12 vCPU-minutes."]}}